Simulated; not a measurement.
{"formula": "Ca2NiN2", "space_group": "I4/mmm", "property": "pair of antisites", "of": {"defect": "Ca and Ni on each other's sites", "ends_as": "another defect, in which an exchanged atom lies far from the site that it was given", "charge": 0}, "method": {"name": "r²SCAN supercell, relaxed in a fixed cell", "program": "dft", "known_error": "It wasn't checked against measurement; in our tests larger cells changed it by up to 0.52 eV, and may change it by more where the two atoms aren't neighbours or leave their sites."}, "notes": ["Two nearby atoms of unlike elements, from among Ca and Ni, were exchanged in an antiferromagnetic supercell of 60 atoms that repeats every 10.1 Å, and all atoms were relaxed in the fixed cell.", "Only the neutral defect was calculated, though in a crystal with a gap a charged one may cost less.", "The remaining notes are on the crystal's structure and ground state.", "r²SCAN can choose the wrong magnetic order, or give one to a crystal that really has none."], "caution": "Some of these results are doubtful; see the notes after them.", "values": {"energy_to_exchange_two_nearby_atoms_eV": 4.29}, "structure": {"cell": {"a": 3.558, "c": 12.069}, "sites": [["Ca", "4e", 0, 0, 0.3476], ["Ni", "2a", 0, 0, 0], ["N", "4e", 0, 0, 0.1444]], "relaxed_in": "r²SCAN", "starting_structure": "a measured one from the Crystallography Open Database"}, "ground_state": {"method": "r²SCAN", "program": "dft", "energy_above_hull_meV_per_atom": 0, "magnetic_order": "antiferromagnetic"}, "notes_on_the_results": {"notes": ["The pair is Ca–Ni (3.12 Å), whose exchange takes 4.29 eV.", "The exchanged Ni ends 0.9 Å and the exchanged Ca ends 1.1 Å from the site that it was given, so the energy is that of what the swap turns into, and not of a plain pair of antisites. The distances that shorten by 0.4 Å or more, to under 3.6 Å, are 2 Ca–Ni from 3.45 to 2.83 Å, 3 Ca–Ni from 3.56 to 2.90 Å, 2 N–Ni from 2.48 to 1.88 Å, 1 N–Ni from 2.52 to 1.97 Å, 2 Ca–N from 3.96 to 3.12 Å, 1 Ca–N from 3.96 to 3.53 Å and 3 more, which may include new bonds. In all, 1 Ni and 1 Ca move by 0.9 to 1.1 Å.", "The exchanged atoms' moments: Ni −1.1 μB, against −1.1 on its own site. Each is counted in a sphere whose size follows the atom's shortest bond, so part of a change can come from that. The crystal's gap in r²SCAN is 0.93 eV, and the swap leaves 1.0 empty states in it, about 0.5 eV above the valence band. Further empty levels lie down to about 0.2 eV under the conduction band.", "A learned potential (PET-OMat) gave DFT its first guess. It also pushed the atoms around this pair to look for other minima, and the lowest that it reached in that way led DFT to the form that counts. Also relaxed: the same pair from its first guess, 0.15 eV higher.", "The remaining notes are on the crystal's structure and ground state.", "Without a U, the gap in r²SCAN of a compound with moments on an open d shell can be several times too narrow."]}, "run_times": {"this_property": ["The learned potential PET-OMat, relaxations of a supercell with an antisite pair (60 atoms, 1 defect position): 40 s on 16 vCPUs (AMD EPYC).", "r²SCAN relaxation in a fixed cell, 4 runs (60 atoms, 16 k-points, spin-polarised): from 84 s to 1.9 min (both of those: 6 steps) on 16 vCPUs (AMD EPYC), summing to 6.5 min.", "r²SCAN single point, 4 runs (60 atoms, spin-polarised): from 52 s (16 k-points) to 2.5 min (45 k-points) on 16 vCPUs (AMD EPYC), summing to 6.5 min.", "r²SCAN single point, 2 runs (10 atoms, spin-polarised): 11 s (96 k-points) and 20 s (270 k-points) on 4 vCPUs (AMD EPYC).", "Together these used 3.7 vCPU-hours.", "Its runs, timed or not, include those on the perfect crystal."]}}